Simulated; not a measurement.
{"formula": "ScMgRhAu", "space_group": "F-43m", "property": "orbital make-up of the electronic states", "method": {"name": "r²SCAN, with Löwdin's projections of the states", "program": "our DFT code", "known_error": "In our tests on 61 crystals, our DFT code and VASP agreed within 0.05 eV on a centre and 1 point on a share nine times in ten, but another choice of orbitals often changes a share by 10 to 60% of itself, and typically moves a centre by 0.1 eV, or by 0.3 for an early metal's d and 0.7 for a metal's p."}, "notes": ["Our DFT code projects the states on free atoms' orbitals, made orthogonal by Löwdin's method, and our own script averages over energy, so counts and shares are approximate.", "A shell's centre is the mean energy of the middle 80% of its filled states, over all its element's atoms, and its marks are the means around their 10% and 90% points. Its count includes its share of the bonds, so a formally empty shell has one too.", "Energies are from the Fermi level, and states are counted down to −12 eV, or −17 for Sc 3d. A shell may have gaps between its marks, so its centre is a mean and needn't be a level. Weight in a distant band can pull a mark far out, and the centre too.", "Densities of states are of both spins, and are converged to about 5%, except beside narrow peaks and in dips. Those at the Fermi level are averaged over about 0.1 eV, so beside a steep edge they take in its tail.", "The rest of the states lies in shells that aren't named, such as most elements' outer s, or in no orbital, as between the atoms. Most metals' empty p shells aren't projected on, so their neighbours' counts and shares take in part of that weight.", "The d shell of Sc is wide enough to take in part of the neighbours' states, so its weight in the filled states and at the Fermi level can be too high.", "These states are calculated without spin–orbit coupling, which would split Au 5d."], "structure": {"cell": {"a": 6.474}, "sites": [["Sc", "4a", 0, 0, 0], ["Mg", "4b", 0.5, 0.5, 0.5], ["Rh", "4c", 0.25, 0.25, 0.25], ["Au", "4d", 0.75, 0.75, 0.75]], "relaxed_in": "r²SCAN", "starting_structure": "a calculated one from the Alexandria database"}, "values": {"filled_shells": {"Sc 3d": {"electrons_per_atom": 1.9, "centre_eV": -2.64, "lower_mark_eV": -5.6, "upper_mark_eV": -0.3}, "Rh 4d": {"electrons_per_atom": 8.7, "centre_eV": -2.23, "lower_mark_eV": -3.7, "upper_mark_eV": -1.3}, "Au 5d": {"electrons_per_atom": 9.6, "centre_eV": -5.44, "lower_mark_eV": -5.9, "upper_mark_eV": -4.4}}, "states_at_the_fermi_level_per_eV_per_atom": 0.58, "mean_states_per_eV_per_atom_in_ranges_from_the_fermi_level": {"−1.5 to 0 eV": 0.43, "−0.3 to 0 eV": 0.59, "0 to 0.3 eV": 0.53, "0 to 1.5 eV": 0.54}, "shares_at_the_fermi_level_percent": {"Sc 3d": 32, "Rh 4d": 25, "Au 5d": 4, "the rest": 39}, "states_at_the_fermi_level_per_eV_per_atom_of_its_element": {"Sc 3d": 0.74, "Rh 4d": 0.58, "Au 5d": 0.093}}, "ground_state": {"method": "r²SCAN", "program": "our DFT code", "energy_above_hull_meV_per_atom": 92, "magnetic_order": "none"}, "notes_on_the_results": {"notes": ["Within 1.5 eV of the Fermi level the density of states, per eV and atom and averaged over about 0.1 eV, is highest (0.68) at +1.30 eV. Within 1.5 eV of the Fermi level it is lowest (0.24) at −0.60 eV."]}, "run_times": {"this_property": ["Our DFT code, r²SCAN single point with density of states (4 atoms, 10×10×10 k-mesh, 18×18×18 k-mesh for the density of states): 13 s on 4 vCPUs (AMD EPYC)."]}}